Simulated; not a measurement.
{"formula": "RuIrCu", "space_group": "P4/nmm", "property": "Mössbauer parameters", "of": {"nucleus": "99Ru"}, "method": {"name": "r²SCAN", "program": "dft", "known_error": "In our tests its isomer shifts missed 11 measured ones by 0.06 mm/s on average, of a range of 1.9."}, "notes": ["The parameters are for atoms at rest. Velocities are for the γ ray of 89.4 keV. The coupling is eQVzz, for the excited level's tabulated quadrupole moment Q of +231 mb (Stone, IAEA, INDC(NDS)-0833, 2021).", "The isomer shift is against Ru metal, from the density at the nucleus by a straight line that is fitted to the measured shifts of 11 sites. Four of those are complex ions, which we calculated in salts of our own choice. We haven't compared this nucleus's calculated couplings with measured ones.", "Spin–orbit coupling is left out, which can move the gradients at and beside Ir. In our tests it moved some heavy elements' by next to nothing, and Bi's in Bi₂Se₃ by over half."], "values": {"sites": {"Ru": {"isomer_shift_mm_per_s": -0.04, "quadrupole_coupling_mm_per_s": -0.17, "Vzz_1e21_V_per_m2": -2.18, "asymmetry": 0, "Vzz_axis": "along c"}}}, "structure": {"origin_choice": 2, "cell": {"a": 2.696, "c": 10.866}, "sites": [["Ru", "2c", 0.25, 0.25, 0.0914], ["Ir", "2c", 0.25, 0.25, 0.7424], ["Cu", "2c", 0.25, 0.25, 0.4262]], "relaxed_in": "r²SCAN", "starting_structure": "a calculated one from the Alexandria database"}, "ground_state": {"method": "r²SCAN", "program": "dft", "energy_above_hull_meV_per_atom": 77, "magnetic_order": "none"}, "notes_on_the_results": {"notes": ["By Löwdin's projections, Ru's d orbitals hold 7.17 electrons, and dxy + dx²−y² − (dxz + dyz)/2 − dz² is −0.01, with z along the axis of Vzz. These counts move charge from anions to cations, so they compare only between sites with like neighbours, and to about 0.03 electron. A positive imbalance makes Vzz more positive, but uneven p orbitals, which aren't counted, often outweigh it."]}, "run_times": {"this_property": ["r²SCAN single point with electric field gradients (6 atoms, 4,840 k-points): 6 s on 16 vCPUs (AMD EPYC).", "r²SCAN single point with electric field gradients (6 atoms, 2,312 k-points): 38 s on 4 vCPUs (Intel Xeon).", "r²SCAN single point (6 atoms, 1,176 k-points): 26 s on 4 vCPUs (Intel Xeon).", "Together these used 5.9 vCPU-minutes."]}}